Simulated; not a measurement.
{"formula": "LaCuO2", "space_group": "R-3m", "property": "band gap", "method": {"name": "HSE06, without phonons or spin–orbit coupling, but for the values that name the coupling", "program": "dft", "known_error": "In our tests on 80 compounds of Cu or Ag, HSE06 missed the measured gap by 0.35 eV on average, and was usually too narrow."}, "notes": ["HSE06's band edges were sought on its k-mesh, at points where the ground state's bands lie at or near their edges, and where its own levels pointed to a narrower gap. So a place that symmetry doesn't fix is usually taken from those bands, and is only rough.", "Coordinates of k are in the reciprocal axes of the conventional cell.", "The remaining notes are on the crystal's structure and ground state.", "r²SCAN binds monovalent Cu in oxides too weakly against divalent Cu and the metal, by about 0.1 eV for each Cu atom in our test against measurement. So it makes Cu₂O unstable against CuO and Cu, though the real one is stable."], "values": {"band_gap_eV": 3.87, "gap_type": "indirect", "valence_top_at": "near k = (0.29, 0.29, 1.5)", "conduction_bottom_at": "zone-boundary point k = (0.5, 0, 0.5)", "least_direct_gap_eV": 3.93, "least_direct_gap_at": "zone-boundary point k = (0.5, 0, 0.5)", "band_gap_with_spin_orbit_eV": 3.81}, "structure": {"cell": {"a": 3.852, "c": 16.89}, "sites": [["La", "3a", 0, 0, 0], ["Cu", "3b", 0, 0, 0.5], ["O", "6c", 0, 0, 0.3937]], "relaxed_in": "r²SCAN", "starting_structure": "a measured one from the Crystallography Open Database"}, "ground_state": {"method": "r²SCAN", "program": "dft", "energy_above_hull_meV_per_atom": 19, "band_gap_eV": 2.74, "magnetic_order": "none"}, "notes_on_the_results": {"notes": ["The gap with spin–orbit coupling is HSE06's, less the 0.06 eV that the coupling takes from the gap in r²SCAN on this structure."]}, "run_times": {"this_property": ["HSE06 single point with band energies (4 atoms, 196 k-points, bands at 1 k-point): 13 s on 16 vCPUs (AMD EPYC).", "r²SCAN+SOC single point with band energies (4 atoms, 196 k-points, with a search for the band edges): 27 s on 4 vCPUs (AMD EPYC).", "Together these used 5.3 vCPU-minutes.", "Of these, the runs added for a study of the band edges with spin–orbit coupling used 1.8 vCPU-minutes."]}}